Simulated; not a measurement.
{"property": "core-level binding energies and their shifts (XPS)", "surface": "GaN(10-10), with one NH₂ on each top Ga and one H on each top N", "species": "The face's own top atoms, with nothing added.", "structure_from": "r²SCAN+rVV10 in our DFT code relaxed it.", "series": ["Core levels of GaN(10-10), changing how the surface is ended"], "slab": "The slab was cut from the bulk crystal, with 4 bilayers and the same ending on its back. That and the lowest 2 bilayers are held. The best arrangements from annealing with the learned potential PET-MAD-S were at most 0.01 eV lower in DFT. Here its cell has 48 Ga, 60 N and 36 H in all, on 0.99 nm².", "definition": "A binding energy is the energy that takes one electron out of that atom's core shell, with the other electrons relaxed and the nuclei held, as in the main line of an X-ray photoelectron spectrum (XPS). It counts from the clean face's vacuum level, with the substrate's own lines held where they are on the clean face, as spectra are aligned in practice. A measured spectrum counts from the sample's Fermi level, and so lies several eV lower, so it's the distances between the lines here, the substrate's included, that compare with one. A shift is this line less the other, so that a positive one is a higher binding energy. Its initial-state part is the change in the depth of the shell's Kohn–Sham level without a hole, and its final-state part is the rest, which is negative where the hole is better screened. Satellites, multiplets and vibrations are left out.", "method": "Plane-wave PAW DFT in VASP 6.6.1, in r²SCAN, HSE06 and PBEsol, all on that one structure, with a cutoff of 450 eV, real-space projectors, Gaussian smearing of 0.05 eV, the Γ point, and the Coulomb kernel cut off across the vacuum. The PAW files are Ga_d, N_GW and H. Each energy is the difference of two self-consistent total energies, with and without the hole (ΔSCF). The hole is spherical and has no spin, and the rest of the core is frozen. The runs have no spin. The electron leaves the slab. Our own classical correction turns the thin slab, with a hole in every cell, into a thick solid with one hole. It treats the hole as a charge in a layered dielectric (after Komsa and Pasquarello, Phys. Rev. Lett. 110, 095505, 2013), whose permittivity is the slab's own answer to a field in r²SCAN. With a hole the bands' fillings are held, with few or no empty bands, so VASP's warnings of too few bands and of their order are expected. The energy is minimised until a step gains under 3 meV, or for at most 16 steps (twice, if those still gain over 30), in PBEsol from the ground state's orbitals, and then in each other functional from the last one's. That aims at the state which grows out of the ground state, though where the hole pulls an empty level down, electrons can drift into it. Charges are Bader's, from critic2, and count the hole's own. They're only a rough guide to a shift, since a hole makes its atom's basin swell, and the border between two atoms of one element moves easily. A bond here is a distance within about 0.4 Å of the sum of two covalent radii.", "scale": "The calculation gives only differences, so each functional is made to match one measured line of each element, which no shift depends on: N 1s at 405.52 eV in NH3 gas (as given by Jana and Herbert, 2023); Ga 2p3/2 at 1116.4 eV from the Fermi level in gallium (as given by the X-Ray Data Booklet), with HSE06 made to match r²SCAN on GaMe3 gas instead. ", "known_errors": "Our lab check was on OH, water and small molecules on oxides, half of them on TiO₂. r²SCAN missed 14 measured shifts between two lines of one element in one sample by 0.30 eV on average, or 11% of their mean size (HSE06 by 0.31 eV and PBEsol by 0.29 eV), and by 1.1 at most, and had the right sign in 14 of the 14 of 0.2 eV or more. It missed 4 distances between lines of unlike elements by 0.34 eV on average, or 0.16% (HSE06 by 0.26 eV and PBEsol by 0.53 eV), and by 0.5 at most. That met our own marks. It had no case like this one, with such a species on this sort of substrate, so these values' errors may be larger. The scale of Ga is set in a metallic crystal, and carries over to other materials less well. On such scales r²SCAN's binding energies of gases were off from measurements by -0.1 to +0.1 eV for Sn, -1.2 to -0.3 eV for Ti, -1.1 to -0.3 eV for Cr, +0.3 to +0.4 eV for Fe and +0.2 to +0.9 eV for Co (at most 0.3%), and no other element was tested. A distance between such a line and another element's has that error too, and shifts between like compounds should be surer. On the molecules by which we chose the PAW files, r²SCAN's shifts differed on average from those of all-electron PySCF, whose whole core relaxes, by 0.04 eV for N (1%; 8 molecules; 0.02 eV in the final-state part alone) and 0.04 eV for Ga (2%; 4 molecules; 0.29 eV in the final-state part alone). In tests on a few insulators and semiconductors, a line moved by 0.03 eV on average and 0.16 at most with the holes twice as far apart, at the same coverage (21 holes, in PBEsol); by 0.03 eV on average and 0.10 at most with a thicker slab (9 holes, in PBEsol); by 0.01 eV on average and 0.08 at most with a finer k-mesh (15 holes, in PBEsol); by 0.03 eV on average and 0.13 at most with a cutoff of 600 eV and exact projectors (9 holes, in r²SCAN). Between our thin slabs of one compound, the distance of the substrate's own lines from each other varies by up to about 0.4 eV (0.7 in SrTiO₃). A line also depends on its structure: bonds 0.02 Å shorter moved one molecule's Hf 4f by 0.22 eV.", "substrate": {"about": "Its own lines are of a hole on one atom near the clean slab's middle, which is only 6 Å under its outermost atoms, moved by their initial-state shifts to the mean of that element's atoms there.", "binding_energy_eV": {"Ga 2p3/2": {"r²SCAN": 1121.02, "HSE06": 1121.1, "PBEsol": 1120.82}, "N 1s": {"r²SCAN": 401.07, "HSE06": 401.18, "PBEsol": 401.23}}, "electronic_permittivity_in_the_slab's_middle_in_r²SCAN": 5.3}, "lines": [{"line": "N 1s", "atom": "N1", "which_is": "N bonded to 2 H and Ga", "atoms_like_it_with_itself": 6, "bond_lengths_ang": {"H": [1.01, 1.02], "Ga": [1.89]}, "hydrogen_bonds": ["accepted from N, 2.28 Å from the H", "donated to N, 2.25 Å from the H", "accepted from N, 2.25 Å from the H"], "height_over_the_clean_face's_outermost_heavy_atom_ang": 0.0, "binding_energy_eV": {"r²SCAN": 401.96, "HSE06": 402.01, "PBEsol": 401.98}, "shifts": [{"from": "the substrate's own line", "eV": {"r²SCAN": 0.88, "HSE06": 0.83, "PBEsol": 0.75}, "initial-state_part_in_r²SCAN_eV": -0.54, "final-state_part_in_r²SCAN_eV": 1.42}], "in_r²SCAN": {"bader_charge_without_and_with_the_hole_e": [-1.39, -1.27], "correction_for_the_hole's_images_already_included_eV": 3.66}}, {"line": "Ga 2p3/2", "atom": "Ga2", "which_is": "Ga bonded to 4 N", "atoms_like_it_with_itself": 6, "bond_lengths_ang": {"N": [1.89, 1.95, 1.96, 1.96]}, "height_over_the_clean_face's_outermost_heavy_atom_ang": -1.7, "binding_energy_eV": {"r²SCAN": 1121.12, "HSE06": 1121.19, "PBEsol": 1120.92}, "shifts": [{"from": "the substrate's own line", "eV": {"r²SCAN": 0.09, "HSE06": 0.09, "PBEsol": 0.11}, "initial-state_part_in_r²SCAN_eV": -0.17, "final-state_part_in_r²SCAN_eV": 0.26}], "in_r²SCAN": {"bader_charge_without_and_with_the_hole_e": [1.64, 1.97], "correction_for_the_hole's_images_already_included_eV": 3.44}}, {"line": "N 1s", "atom": "N3", "which_is": "N bonded to H and 3 Ga", "atoms_like_it_with_itself": 6, "bond_lengths_ang": {"H": [1.03], "Ga": [1.94, 1.94, 1.96]}, "hydrogen_bonds": ["donated to N, 2.28 Å from the H"], "height_over_the_clean_face's_outermost_heavy_atom_ang": -1.8, "binding_energy_eV": {"r²SCAN": 401.97, "HSE06": 402.07, "PBEsol": 402.04}, "shifts": [{"from": "the substrate's own line", "eV": {"r²SCAN": 0.9, "HSE06": 0.89, "PBEsol": 0.8}, "initial-state_part_in_r²SCAN_eV": 0.29, "final-state_part_in_r²SCAN_eV": 0.61}], "in_r²SCAN": {"bader_charge_without_and_with_the_hole_e": [-1.51, -1.32], "correction_for_the_hole's_images_already_included_eV": 3.41}}, {"line": "N 1s", "atom": "N4", "which_is": "N bonded to 4 Ga", "atoms_like_it_with_itself": 6, "bond_lengths_ang": {"Ga": [1.93, 1.94, 1.95, 1.95]}, "height_over_the_clean_face's_outermost_heavy_atom_ang": -2.7, "binding_energy_eV": {"r²SCAN": 401.12, "HSE06": 401.24, "PBEsol": 401.3}, "shifts": [{"from": "the substrate's own line", "eV": {"r²SCAN": 0.05, "HSE06": 0.06, "PBEsol": 0.06}, "initial-state_part_in_r²SCAN_eV": -0.08, "final-state_part_in_r²SCAN_eV": 0.13}], "in_r²SCAN": {"bader_charge_without_and_with_the_hole_e": [-1.62, -1.35], "correction_for_the_hole's_images_already_included_eV": 3.36}}, {"line": "Ga 2p3/2", "atom": "Ga5", "which_is": "Ga bonded to 4 N", "atoms_like_it_with_itself": 6, "bond_lengths_ang": {"N": [1.93, 1.93, 1.94, 1.94]}, "height_over_the_clean_face's_outermost_heavy_atom_ang": -2.7, "binding_energy_eV": {"r²SCAN": 1121.24, "HSE06": 1121.32, "PBEsol": 1121.04}, "shifts": [{"from": "the substrate's own line", "eV": {"r²SCAN": 0.22, "HSE06": 0.23, "PBEsol": 0.22}, "initial-state_part_in_r²SCAN_eV": 0.07, "final-state_part_in_r²SCAN_eV": 0.15}], "in_r²SCAN": {"bader_charge_without_and_with_the_hole_e": [1.63, 1.96], "correction_for_the_hole's_images_already_included_eV": 3.35}}], "agreement_of_the_functionals": {"shifts_whose_sign_they_agree_on": 3, "shifts_whose_sign_they_disagree_on": 0, "other_shifts_within_0.1_eV_of_zero_in_one_or_more": 2, "their_mean_span": "0.05 eV, or 12% of the shifts' mean size"}, "structure": {"about": "In Å, with z along the outward normal. The atoms with lines are numbered, and the slab's nearest atoms follow.", "cell_ang": [[10.845, 0.0, 0.0], [-4.937, 9.095, 0.0], [0.0, 0.0, 25.0]], "atoms": ["N1 0.00 0.00 0.00", "Ga2 2.48 2.17 -1.74", "N3 4.36 5.41 -1.85", "N4 1.38 0.89 -2.70", "Ga5 2.31 -0.81 -2.73", "H -0.02 0.71 0.72", "H -0.71 -0.68 0.25", "H 4.18 5.78 -0.91", "Ga -0.31 0.66 -1.74", "N 2.79 1.51 0.00", "N 2.62 -1.38 -4.55", "Ga 1.08 1.45 -4.53", "Ga 5.42 6.77 -2.73", "Ga 2.63 5.26 -2.73", "N 1.24 -2.16 -1.85", "N 4.04 -0.65 -1.85", "N 4.17 2.40 -2.71", "Ga 5.28 3.69 -1.74", "N 1.57 3.90 -1.85", "H 2.08 0.83 0.25", "H 1.06 -1.79 -0.91", "H 3.86 -0.28 -0.91", "H 2.78 2.22 0.72", "H 1.39 4.27 -0.91", "H -2.82 -0.80 0.72", "N -2.79 -1.51 0.00", "N 6.96 3.92 -2.70", "N 4.49 8.47 -2.70", "N -1.23 2.38 -1.85"]}, "run_times": ["the ground state of a slab in VASP, in PBEsol and then r²SCAN and then HSE06, with its answer to a field (144 atoms): 2,584 s on 16 vCPUs (Intel Xeon).", "a core hole of a slab in VASP, in PBEsol and then r²SCAN and then HSE06, 7 runs (144 atoms): 956 to 2,023 s each on 16 vCPUs (AMD EPYC, Intel Xeon)."]}